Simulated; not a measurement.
{"material": "amorphous Al₀.₆Si₀.₄O₁.₇ on Si", "family": "amorphous insulators on silicon, germanium and other cubic channels", "design": {"channel": "Si", "host": "Al", "guest": "Si", "share": 0.4, "nitrogen": 0}, "what": "band alignment of amorphous Al₀.₆Si₀.₄O₁.₇ and Si(001), as the mean of 10 stacks", "method": "A stack is periodic, with two abrupt interfaces on Si(001), and has no native oxide, interlayer, hydrogen or fixed charge. The insulator has just enough extra anions to take the electrons of the faces' cut bonds. The insulator was melted and quenched between the faces by the learned potential PET-MAD, with every mass set to 25 u, under restraints that keep the channel whole, its back bonds free of anions, the anions apart and the film unpolarised. Then r²SCAN relaxed it for up to about eight steps at one k-point, with the channel's inner planes held, and lined up the two sides by the potentials at their atoms. The insulator's edges are medians over 6 cells of the glass alone, which PET-MAD quenched and r²SCAN relaxed. They are from PBE0 with 1/ε∞ of exact exchange, in one snapshot of PET-MAD's zero-point and 300 K vibrations. The channel's edges are HSE06's at r²SCAN's lattice, with the valence edge raised as spin–orbit coupling raises r²SCAN's. The code is our DFT code, but for the channel's lattice and spin–orbit shift and the glass's ε∞, which are VASP's. The optical permittivity is from r²SCAN in VASP.", "check_against_measurements": {"summary": "This method failed its check, against internal photoemission from one group on 12 channels and photoemission from seven groups on silicon. Between channels, a change in the insulator's conduction edge over the channel's valence edge was 0.68 eV off (root mean square), where 0.5 was allowed and predicting no change gives 0.70. A change of insulator was 0.69 eV off for electrons, against 0.64, and 0.87 for holes, against 0.92. Without silica, both were about twice as far off as predicting no change. Against internal photoemission, the conduction edges of insulators other than silica lay 0.5 eV too low on silicon, on average, and 0.5 eV too high on germanium. Barriers for holes were 0.7 eV too high on average, and Al₂O₃'s and HfO₂'s on silicon 0.9 to 2.3 eV too high. Nine of the alloy channels weren't compared, SiGe among them. The channel's gap, which the barrier for electrons subtracts, is unchecked, as are the density, the permittivity and the bonds.", "properties": {}}, "caveats": ["The potential feels no long-range field, and it sets where the ions near the interface end up, and so the interface's dipole. Melting eight pairs again in r²SCAN moved their mean barriers by up to 0.7 eV, and the standard errors leave that out.", "A stack has a gap if r²SCAN gives it over 0.3 eV at its one k-point. The others are averaged in, and the mean is unsound if they are the majority.", "By our own rule, a cell is partly crystallised if its cations' strongest Bragg peak is over half a perfect crystal's. Glassy ones have 0.15 to 0.4 of it, and some lie between.", "The hybrid's gaps of these glasses can miss those of real films by about 2 eV either way. Silica's is 9.9 eV against a measured 8.9 (Afanas'ev and Stesmans, 2000)."], "why_null": "On silicon, melts by this potential put the conduction edges of Al₂O₃, AlN and ZrO₂ 0.9 to 1.7 eV below those from internal photoemission, so such melts' barriers are left null where the cations are mostly Al or mostly Zr.", "against_photoemission": "This very pair wasn't compared. In the check's Al₂O₃ on Si, the insulator's conduction edge over the channel's valence edge is 1.37 eV below the median of 4 series of measurements (whose values span 0.6 eV), and the barrier for holes is 1.87 eV above the median of 6 series of measurements (whose values span 1.0 eV). This design may miss by another amount.", "percent_of_stacks_with_a_gap": 90.0, "channel_gap_ev": 1.117, "values": {"electron_barrier_ev": null, "hole_barrier_ev": null, "insulator_gap_ev": 8.141, "density_g_cm3": 2.423, "optical_permittivity": 2.313}, "standard_errors_of_sampling": {"electron_barrier_ev": null, "hole_barrier_ev": null, "insulator_gap_ev": 0.098, "density_g_cm3": 0.053, "optical_permittivity": 0.035}, "standard_deviation_between_stacks_ev": 0.896, "with_the_glass_edges_from": {"r2scan": {"electron_barrier_ev": null, "hole_barrier_ev": null}, "hse06": {"electron_barrier_ev": null, "hole_barrier_ev": null}, "dielectric_dependent_pbe0_at_rest": {"electron_barrier_ev": null, "hole_barrier_ev": null}}, "partly_crystallised_but_counted_with_the_rest": {"stacks": "0 of 10", "cells_of_the_glass": "0 of 6"}, "definitions": "The barrier for holes is the channel's valence edge less the insulator's, and that for electrons is the insulator's conduction edge less the channel's. By our own rule, the glass's valence edge passes over one filled level for every 20 anions, which in oxides usually puts it 0.2 to 0.7 eV under the highest, and with nitrogen can put it further. Its conduction edge passes over up to as many empty levels that are spread over fewer than ten atoms.", "run_times": ["r²SCAN and HSE06 on the channel's crystal in our DFT code (8 atoms): 26 s on 16 vCPUs (Intel Xeon).", "melt, quench and vibrations of the glass with PET-MAD, 6 runs (116 atoms): 2,317 to 2,415 s each on 4 vCPUs (AMD EPYC).", "r²SCAN relaxation of the glass in our DFT code, 6 runs (116 atoms): 118 to 211 s each on 16 vCPUs (AMD EPYC, Intel Xeon).", "levels of the glass in our DFT code, once with HSE06 and twice with dielectric-dependent PBE0, 6 runs (116 atoms): 167 to 314 s each on 16 vCPUs (AMD EPYC, Intel Xeon).", "melt and quench of the insulator on the channel with PET-MAD, 10 runs (239 atoms): 591 to 939 s each on 16 vCPUs (Intel Xeon).", "r²SCAN relaxation of the stack in our DFT code, 10 runs (239 atoms): 81 to 166 s each on 16 vCPUs (AMD EPYC)."]}